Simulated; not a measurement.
{"formula": "HfCoSn", "space_group": "P-62m", "property": "Mössbauer parameters", "of": {"nucleus": "119Sn"}, "method": {"name": "r²SCAN", "program": "dft", "known_error": "In our tests its isomer shifts missed 27 measured ones by 0.12 mm/s on average, and its splittings were typically a quarter off, and too large for tin(II)."}, "notes": ["The parameters are for atoms at rest. Velocities are for the γ ray of 23.87 keV. The splitting has the sign of eQVzz, for the excited level's tabulated quadrupole moment Q of −132 mb (Stone, IAEA, INDC(NDS)-0833, 2021).", "The hyperfine field rests on the calculated magnetic order, leaves out its orbital and dipolar parts, and isn't given as a value. At Sb in Pd₂MnSb it was 15% too large (Phys. Rev. C 13, OSTI 7362589).", "The isomer shift is against CaSnO₃ or SnO₂, from the density at the nucleus by a straight line that is fitted to the measured shifts of 27 sites. How well it ranks similar crystals hasn't been tested.", "Spin–orbit coupling is left out, which can move the gradients at and beside Hf and Sn. In our tests it moved some heavy elements' by next to nothing, and Bi's in Bi₂Se₃ by over half.", "The gradients are those of the magnetic state, whose order, uneven filling of the orbitals or slight distortion can give a site a gradient or an asymmetry that the structure's symmetry forbids.", "The remaining notes are on the crystal's structure and ground state.", "r²SCAN puts the magnetic metals Cr, Fe and Co too low in energy beside many of their compounds, so one that has been made can seem unstable, most of all where that element is among its competing phases.", "r²SCAN can give a metal moments that are too large, or that the real one lacks, and can choose the wrong order."], "values": {"sites": {"Sn": {"isomer_shift_mm_per_s": 1.47, "quadrupole_splitting_mm_per_s": 0.38, "Vzz_1e21_V_per_m2": -4.36, "asymmetry": 0.5, "Vzz_axis": "at right angles to c", "contact_hyperfine_field_T": null}}}, "structure": {"cell": {"a": 7.11, "c": 3.543}, "sites": [["Hf", "3f", 0.3942, 0, 0], ["Co", "1a", 0, 0, 0], ["Co", "2d", "1/3", "2/3", 0.5], ["Sn", "3g", 0.7349, 0, 0.5]], "relaxed_in": "r²SCAN", "starting_structure": "a calculated one from the Alexandria database"}, "ground_state": {"method": "r²SCAN", "program": "dft", "energy_above_hull_meV_per_atom": 13, "magnetic_order": "antiferromagnetic"}, "notes_on_the_results": {"notes": ["At Sn the calculation gives a contact hyperfine field of zero.", "By Löwdin's projections, Sn's valence shell holds 1.28 s and 3.09 p electrons, of which the p orbital along the axis of Vzz holds 1.09 electrons, and the two across it 1.00 each on average. These counts move charge from anions to cations, so they compare only between sites with like neighbours, and to about 0.03 electron. In our tests an imbalance of under 0.2 electron followed the gradient poorly. In a few test crystals an s electron was worth about +3.6 mm/s of shift, and a p electron −0.4."]}, "run_times": {"this_property": ["r²SCAN single point with electric field gradients, 2 runs (9 atoms, spin-polarised): 93 s (1,458 k-points) and 4.4 min (3,312 k-points) on 16 vCPUs (Intel Xeon).", "r²SCAN single point (9 atoms, 686 k-points, spin-polarised): 48 s on 16 vCPUs (Intel Xeon).", "Together these used 1.8 vCPU-hours."]}}